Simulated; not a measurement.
{"formula": "RbAgPaTe3", "space_group": "P2_1/m", "property": "Bader charges", "method": {"name": "r²SCAN+rVV10, with Bader's analysis of the density", "program": "our DFT code", "known_error": "In our tests on over 100 crystals, our DFT code's and VASP's mean charges of an element differed by 0.01 e in the median, and by about 0.3 e at most, in perchlorates, where our DFT code's match a calculation with all the electrons."}, "notes": ["Sites are numbered by element in the order of the structure's list, and are given only where an element's atoms differ by 0.05 e or more.", "A Bader charge is not an oxidation state: in a salt it's usually smaller, and in an alloy it also counts how the atoms share the space.", "Our own script averages the atoms' charges, and gives any maximum of the density on a bond between two like atoms of a non-metal or metalloid to those atoms.", "The values leave out spin–orbit coupling.", "The remaining notes are on the crystal's structure and ground state.", "Few compounds of Pa have been made, so a missing competing phase is likelier than usual.", "A partly filled 5f shell has several states in r²SCAN, and a calculation can end in one that is up to 0.1 eV per atom above the lowest, with another gap and another ranking of the magnetic orders.", "With moments on an open 5f shell, the gap in r²SCAN+rVV10 was typically one to two thirds of HSE06's in our tests, both without spin–orbit coupling, which may narrow them.", "With spin–orbit coupling a gap in r²SCAN+rVV10 is usually too narrow, so it needn't be nearer the real one than the gap without.", "r²SCAN+rVV10 can choose the wrong magnetic order, or give one to a crystal that really has none."], "caution": "The crystal's structure or ground state is in some doubt; see the notes after the results.", "values": {"mean_charges_e": {"Rb": 0.8, "Ag": 0.07, "Pa": 1.9, "Te": -0.92}, "charges_of_unlike_sites_e": {"Te1": -0.96, "Te2": -0.73, "Te3": -1.08}, "mean_basin_volumes_Å3": {"Rb": 29.1, "Ag": 22.1, "Pa": 23.2, "Te": 45.6}}, "structure": {"cell": {"a": 9.603, "b": 4.515, "c": 10.45, "beta": 108.61}, "sites": [["Rb", "2e", 0.2854, 0.25, 0.2428], ["Ag", "2e", 0.4198, 0.25, 0.9107], ["Pa", "2e", 0.8119, 0.25, 0.3387], ["Te", "2e", 0.3947, 0.25, 0.6316], ["Te", "2e", 0.7368, 0.25, 0.0365], ["Te", "2e", 0.9595, 0.25, 0.6547]], "relaxed_in": "r²SCAN+rVV10", "starting_structure": "a calculated one, made by putting other elements into a structure from the Materials Project or the Crystallography Open Database and relaxing it with the learned potential PET-OMat"}, "ground_state": {"method": "r²SCAN+rVV10", "program": "our DFT code", "energy_above_hull_meV_per_atom": 30, "magnetic_order": "antiferromagnetic"}, "notes_on_the_results": {"notes": ["The remaining notes are on the crystal's structure and ground state.", "The crystal's relaxation moved far from the starting structure.", "The crystal lies 30 meV per atom above another structure of this formula, one from OQMD in space group Cmcm.", "The ground state's moments on protactinium are the spins alone, without the orbital moments that spin–orbit coupling brings. The real moments on protactinium, and their order, may be quite different, or they may vanish.", "The ground state's band edges weren't searched for again with spin–orbit coupling, so its gap with that may be too wide."]}, "run_times": {"this_property": ["Our DFT code, r²SCAN+rVV10 single point with Bader charges (24 atoms, 48 k-points, spin-polarised): 20 min on 32 vCPUs (Intel Xeon)."]}}